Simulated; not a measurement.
{"title": "SiHCl₃(g) → SiCl₃* + H*, at an atom of a step's edge and a top atom bonded to it (bare Si and bare C) on otherwise H-covered 4H-SiC(000-1) with bilayer steps", "sort": "dissociative adsorption", "process": "epitaxy on 4H-SiC from the vapour, or its doping, pretreatment or contamination", "equation": "SiHCl₃(g) → SiCl₃* + H*", "surface": "H-covered 4H-SiC(000-1) with bilayer steps: the face that ends in C, with a strip of the top bilayer, four zigzag chains wide, that runs along ⟨11-20⟩ and repeats every eight. The slab is two atomic layers thinner between the strips. The site is at the edge that ends in atoms with one dangling bond each. At the other edge, a top atom of Si is bonded to the lower terrace, and one of C bears two H. The terraces are far narrower than an off-axis wafer's, and only one of the polytype's two sorts of bilayer is on top. Each dangling bond bears H, except at the reacting site. The site is an atom of a step's edge and a top atom bonded to it (Si and C), which are bare. What it costs to uncover a site isn't counted. In the equation, * marks a group on the surface.", "molecules": ["trichlorosilane"], "series": [{"series": "dissociative adsorption, as the site changes (reaction: SiHCl₃(g) → SiCl₃* + H*; crystal: 4H-SiC; face: (000-1) with bilayer steps; cover of the other sites: H)", "what_changes": "the site", "here": "at an atom of a step's edge and a top atom bonded to it (bare Si and bare C)"}, {"series": "dissociative adsorption, as the reaction changes (crystal: 4H-SiC; face: (000-1) with bilayer steps; cover of the other sites: H; at an atom of a step's edge and a top atom bonded to it (bare Si and bare C))", "what_changes": "the reaction", "here": "SiHCl₃(g) → SiCl₃* + H*"}, {"series": "dissociative adsorption, as the face changes (reaction: SiHCl₃(g) → SiCl₃* + H*; crystal: 4H-SiC; cover of the other sites: H; site: an atom of a step's edge and a top atom bonded to it)", "what_changes": "the face", "here": "(000-1) with bilayer steps, at an atom of a step's edge and a top atom bonded to it (bare Si and bare C)"}], "method": {"slab": "The slab has 6 atomic layers, and was built at the bulk's r²SCAN+rVV10 lattice constants. Its lowest two layers are held, as is the underside's ending of H. The top's reconstruction and cover were chosen, and weren't tested against others. For this record DFT relaxed all but the 96 held atoms of the slab's 230 (Si₈₀C₈₀H₇₀), in a periodic cell of 12.30 by 21.30 Å at 90° (2.62 nm²) that is 25 Å high.", "dft": "Plane-wave PAW DFT in our DFT code, with a cutoff of 510 eV (around which the plane waves fade out), the single k-point (0.25, 0.25), Gaussian smearing of 0.02 eV and a dipole correction. Each gas is one molecule in a box, at the same cutoff. Structures were converged on r²SCAN+rVV10's own forces, to 0.03 eV/Å unless a doubt says otherwise, by our optimiser, in which a learned potential only chooses the next point. Each energy is then a single point with a search for lower electronic states, magnetic ones included. The values in HSE06-D3(BJ), rev-vdW-DF2, RPBE and ωB97M-V are such single points on r²SCAN+rVV10's structures, and not those methods' own minima or saddles. RPBE has no dispersion term, so can put a state that dispersion binds, as it does a large adsorbed molecule, far too high.", "search": "Paths were searched with the potential PET-MAD (PET-MAD-S 1.6, learned from r²SCAN without spin), with D3(BJ) added. From 2 choices of reacting atoms it relaxed 100 poses with the bonds half made, tried to climb from 9 of them to saddles, and drove the bonds from 26 other starts, and found 11 paths, repeats included. The choices were of these sorts: SiCl₃ goes to the Si atom and H to the C atom; SiCl₃ goes to the C atom and H to the Si atom. One of the lowest paths was then tried in DFT. Each saddle has a negative curvature in DFT, and was followed down on both sides. A lower path, or another reaction altogether, may exist. Any barrier between the gas and the path's start wasn't searched for in DFT.", "zero_point_terms": "They are harmonic, from the vibrations of 15 atoms at and around the reacting bonds, with all the others held. Each is for r²SCAN+rVV10's own states, and needn't suit a method whose value is between others.", "warnings": "The optimiser's points go through the program's interface for dynamics, which can warn of a trajectory's energy whenever the search jumps to an unrelated structure. A real change of electronic state at a given structure shows against its single point, and is then listed as a doubt."}, "known_errors": ["This sort of step missed our check against measurements. Against 3 measured activation energies of hydrides' and HCl's sticking on Si(001) and Ge(001), with zero-point terms added and the lowest of our mechanisms for each, r²SCAN+rVV10 was off by 0.33 eV on average (98% of their mean size), and too low in each. On the same structures the error was 0.26 eV (77%) in HSE06-D3(BJ), 0.21 eV (62%) in rev-vdW-DF2, 0.19 eV (57%) in RPBE. An apparent activation energy of sticking is only a rough measure of the saddle's energy from the gas.", "In 94 random steps of this kind, a second search with two to four times the tries found a path more than 0.1 eV lower, or one with no barrier, in 6, where barriers averaged 1.0 eV. Six slower ones hadn't ended, and neither search can find a mechanism that wasn't among its routes.", "On our structures, mostly of non-metals, VASP's single points repeated 133 of r²SCAN+rVV10's barriers to 0.008 eV on average (1% of their mean size), and 159 reaction energies to 0.012 eV (1%). A finer k-mesh moved such values by under 0.01 eV on average (under 1%), and by 0.17 eV at most.", "Energies are electronic ones, extrapolated to no smearing, with no zero-point, thermal or entropy terms and no spin–orbit coupling. They hold for this slab and coverage, and the slab's size wasn't varied for this case."], "reacting_bonds": {"site_and_mechanism": "SiCl₃ goes to the C atom and H to the Si atom", "bonds_to_form": ["Si231–C2", "H235–Si19"], "bonds_to_break": ["Si231–H235"]}, "outcome": "One saddle was found on the path.", "values": [{"quantity": "barrier", "definition": "The energy of the saddle less that of the adsorbed complex. The path itself starts 0.13 eV above the latter, and no barrier between those two was calculated.", "eV": {"r²SCAN+rVV10": 0.25, "HSE06-D3(BJ)": 0.22, "rev-vdW-DF2": 0.22, "RPBE": 0.22, "ωB97M-V": 0.3}, "agreement": "The slab's 4 methods with dispersion span 0.08 eV, or 32% of r²SCAN+rVV10's value.", "zero_point_term_to_add_eV": {"r²SCAN+rVV10": -0.02}}, {"quantity": "saddle's energy from the gas", "definition": "The energy of the saddle less that of the reactants apart. It's negative where the saddle lies below the gas's level.", "eV": {"r²SCAN+rVV10": -0.25, "HSE06-D3(BJ)": -0.47, "rev-vdW-DF2": -0.25, "RPBE": 0.44, "ωB97M-V": -0.34}, "agreement": "The slab's 4 methods with dispersion agree on the sign, and span 0.22 eV, or 88% of r²SCAN+rVV10's value. RPBE, without dispersion, has the opposite sign to r²SCAN+rVV10.", "zero_point_term_to_add_eV": {"r²SCAN+rVV10": 0.0}}, {"quantity": "reverse barrier", "definition": "The energy of the saddle less that of the path's end.", "eV": {"r²SCAN+rVV10": 2.95, "HSE06-D3(BJ)": 3.03, "rev-vdW-DF2": 2.8, "RPBE": 2.48, "ωB97M-V": 3.08}, "agreement": "The slab's 4 methods with dispersion span 0.28 eV, or 9% of r²SCAN+rVV10's value.", "zero_point_term_to_add_eV": {"r²SCAN+rVV10": -0.06}}, {"quantity": "largest rise", "definition": "Each method's own largest rise from one state to a later one, between the reactants and the products, among the states that it calculated. In r²SCAN+rVV10 it's from the adsorbed complex to the saddle.", "eV": {"r²SCAN+rVV10": 0.25, "HSE06-D3(BJ)": 0.22, "rev-vdW-DF2": 0.22, "RPBE": 0.44, "ωB97M-V": 0.3}, "agreement": "The slab's 4 methods with dispersion span 0.08 eV, or 32% of r²SCAN+rVV10's value.", "zero_point_term_to_add_eV": {"r²SCAN+rVV10": -0.02}}, {"quantity": "adsorption energy", "definition": "The energy of the adsorbed complex less that of the reactants apart. It's negative where the gas binds, before it reacts. Only places near the reacting sites were searched.", "eV": {"r²SCAN+rVV10": -0.5, "HSE06-D3(BJ)": -0.69, "rev-vdW-DF2": -0.47, "RPBE": 0.22, "ωB97M-V": -0.63}, "agreement": "The slab's 4 methods with dispersion agree on the sign, and span 0.22 eV, or 44% of r²SCAN+rVV10's value. RPBE, without dispersion, has the opposite sign to r²SCAN+rVV10.", "zero_point_term_to_add_eV": {"r²SCAN+rVV10": 0.02}}, {"quantity": "reaction energy", "definition": "The energy of the path's end less that of the reactants apart. It's negative where the step releases energy. The product is the minimum in which this path ends, and may not be the lowest.", "eV": {"r²SCAN+rVV10": -3.21, "HSE06-D3(BJ)": -3.5, "rev-vdW-DF2": -3.05, "RPBE": -2.04, "ωB97M-V": -3.42}, "agreement": "The slab's 4 methods with dispersion agree on the sign, and span 0.45 eV, or 14% of r²SCAN+rVV10's value. RPBE, without dispersion, has the same sign as r²SCAN+rVV10.", "zero_point_term_to_add_eV": {"r²SCAN+rVV10": 0.05}}], "rate_constants": {"about": "log₁₀ of rates in s⁻¹ over one saddle at one site, by harmonic transition-state theory. Each takes its method's energies, and r²SCAN+rVV10's quantum vibrations of the atoms that the zero-point terms cover, with those under 50 cm⁻¹ raised to that. The spread is that of the methods with dispersion. It isn't the whole error, since tunnelling, other paths, anharmonic motion and the other atoms' entropy are left out. None is given where a barrier is too low for the theory, or from a molecule that the method binds by under 3kT. They haven't been checked against measurements, and aren't rates of growth or etching.", "tables": [{"of": "From the gas over the saddle. It's for a free site and an ideal gas at 1 Torr, and holds while adsorbed molecules mostly desorb again. None is given where they would mostly fill the site.", "rates": [{"celsius": 1100, "log10_per_second": {"r²SCAN+rVV10": 2.1, "HSE06-D3(BJ)": 2.9, "rev-vdW-DF2": 2.1, "RPBE": -0.4, "ωB97M-V": 2.4}, "spread_in_decades": 0.8}, {"celsius": 1350, "log10_per_second": {"r²SCAN+rVV10": 2.1, "HSE06-D3(BJ)": 2.8, "rev-vdW-DF2": 2.1, "RPBE": -0.1, "ωB97M-V": 2.3}, "spread_in_decades": 0.7}, {"celsius": 1600, "log10_per_second": {"r²SCAN+rVV10": 2.1, "HSE06-D3(BJ)": 2.7, "rev-vdW-DF2": 2.1, "RPBE": 0.2, "ωB97M-V": 2.3}, "spread_in_decades": 0.6}]}, {"of": "From the adsorbed complex over the saddle. The molecule can desorb instead, so this doesn't rank gases by how readily they react.", "rates": [{"celsius": 1100, "log10_per_second": {"r²SCAN+rVV10": 11.3, "HSE06-D3(BJ)": 11.4, "rev-vdW-DF2": 11.4, "RPBE": null, "ωB97M-V": 11.1}, "spread_in_decades": 0.3}, {"celsius": 1350, "log10_per_second": {"r²SCAN+rVV10": 11.4, "HSE06-D3(BJ)": 11.5, "rev-vdW-DF2": 11.5, "RPBE": null, "ωB97M-V": 11.3}, "spread_in_decades": 0.2}, {"celsius": 1600, "log10_per_second": {"r²SCAN+rVV10": 11.5, "HSE06-D3(BJ)": 11.6, "rev-vdW-DF2": null, "RPBE": null, "ωB97M-V": 11.4}}]}, {"of": "Backwards from the path's end over the saddle.", "rates": [{"celsius": 1100, "log10_per_second": {"r²SCAN+rVV10": 3.0, "HSE06-D3(BJ)": 2.7, "rev-vdW-DF2": 3.6, "RPBE": 4.8, "ωB97M-V": 2.5}, "spread_in_decades": 1.1}, {"celsius": 1350, "log10_per_second": {"r²SCAN+rVV10": 4.7, "HSE06-D3(BJ)": 4.5, "rev-vdW-DF2": 5.2, "RPBE": 6.2, "ωB97M-V": 4.3}, "spread_in_decades": 0.9}, {"celsius": 1600, "log10_per_second": {"r²SCAN+rVV10": 5.9, "HSE06-D3(BJ)": 5.7, "rev-vdW-DF2": 6.3, "RPBE": 7.2, "ωB97M-V": 5.6}, "spread_in_decades": 0.7}]}]}, "states": {"about": "All of these are r²SCAN+rVV10's, unless a key names another method. An atom's number is its place in the cell, and a bonded neighbour is any atom within about 1.3 times the sum of the covalent radii, which at a saddle can be a mere contact. Energies count from the surface before the step, with any arriving gas far away. An imaginary wavenumber is from DFT's curvature along a direction that the optimiser's model gave, so its size is a lower limit. Stiff vibrations are the harmonic ones above 1300 cm⁻¹, of the atoms around the reacting bonds alone. A slab's gap and edges are those of the whole thin slab at its k-points, surface states and underside included, so they aren't the material's own. Those points omit Γ, so they can overstate even the slab's gap, and serve only to compare states. Where a molecule has no bound empty level, its LUMO is a state of its box. The dipole is the whole cell's, and is positive where its positive end is on top.", "in_order": [{"state": "the surface before the step", "is": "a minimum", "stiff_vibrations_per_cm": [2124, 3048], "bonded_neighbours_Å": {"C2": "Si19 1.74, Si18 1.82, Si22 1.85", "Si19": "C2 1.74, C3 1.83, C47 1.83"}, "bader_charges_e": {"C2": -2.78, "Si19": 2.72}, "gap_eV": {"r²SCAN+rVV10": 2.13, "HSE06-D3(BJ)": 2.8}, "band_edges_from_the_vacuum_eV": {"r²SCAN+rVV10": {"highest_filled": -4.41, "lowest_empty": -2.27}, "HSE06-D3(BJ)": {"highest_filled": -4.8, "lowest_empty": -2.0}}, "dipole_e_Å": 2.28}, {"state": "the arriving gas", "is": "a molecule of SiHCl₃", "lengths_Å": {"Si231–H235": 1.47}, "stiff_vibrations_per_cm": [2303], "bonded_neighbours_Å": {"Si231": "H235 1.47, Cl234 2.03, Cl232 2.03, Cl233 2.03", "H235": "Si231 1.47"}, "bader_charges_e": {"Si231": 2.97, "H235": -0.66}, "homo_lumo_gap_eV": {"r²SCAN+rVV10": 7.45, "HSE06-D3(BJ)": 8.21}}, {"state": "the adsorbed complex", "is": "a minimum off the path, the lowest that was found with the gas whole, which may lie at another site", "energy_eV": -0.5, "lengths_Å": {"Si231–H235": 1.46, "Cl233–Si19": 2.93, "Si231–C2": 3.3}, "stiff_vibrations_per_cm": [2099, 2362, 3051], "bonded_neighbours_Å": {"C2": "Si19 1.74, Si18 1.82, Si22 1.85", "Si19": "C2 1.74, C3 1.82, C47 1.84", "Si231": "H235 1.46, Cl232 2.03, Cl234 2.04, Cl233 2.07", "Cl233": "Si231 2.07", "H235": "Si231 1.46"}, "bader_charges_e": {"C2": -2.79, "Si19": 2.75, "Si231": 2.94, "Cl233": -0.77, "H235": -0.65, "sum over the atoms from the gas": -0.02}, "gap_eV": {"r²SCAN+rVV10": 2.51, "HSE06-D3(BJ)": 3.15}, "dipole_e_Å": 2.21}, {"state": "the path's start", "is": "a minimum", "energy_eV": -0.37, "lengths_Å": {"Si231–C2": 3.43, "H235–Si19": 3.1, "Si231–H235": 1.46}}, {"state": "the saddle", "is": "a saddle", "energy_eV": -0.25, "lengths_Å": {"Si231–C2": 2.63, "H235–Si19": 2.66, "Si231–H235": 1.47}, "angles_deg": {"H235–Si231–C2": 74, "Si231–H235–Si19": 107}, "imaginary_wavenumber_per_cm": 84, "stiff_vibrations_per_cm": [2141, 2209, 3051], "bonded_neighbours_Å": {"C2": "Si19 1.76, Si18 1.85, Si22 1.90", "Si19": "C2 1.76, C3 1.82, C47 1.82", "Si231": "H235 1.47, Cl234 2.05, Cl232 2.07, Cl233 2.12", "H235": "Si231 1.47"}, "bader_charges_e": {"C2": -2.71, "Si19": 2.74, "Si231": 2.88, "H235": -0.68, "sum over the atoms from the gas": -0.16}, "gap_eV": {"r²SCAN+rVV10": 2.18, "HSE06-D3(BJ)": 2.85}, "dipole_e_Å": 1.37}, {"state": "the path's end", "is": "a minimum", "energy_eV": -3.21, "lengths_Å": {"Si231–C2": 1.84, "H235–Si19": 1.49, "Si231–H235": 3.31}, "stiff_vibrations_per_cm": [2163, 2171, 3047], "bonded_neighbours_Å": {"C2": "Si231 1.84, Si18 1.91, Si19 1.91, Si22 1.94", "Si19": "H235 1.49, C3 1.86, C47 1.88, C2 1.91", "Si231": "C2 1.84, Cl233 2.06, Cl234 2.06, Cl232 2.06", "H235": "Si19 1.49"}, "bader_charges_e": {"C2": -2.85, "Si19": 2.86, "Si231": 2.95, "H235": -0.71, "sum over the atoms from the gas": -0.09}, "gap_eV": {"r²SCAN+rVV10": 3.29, "HSE06-D3(BJ)": 3.9}, "dipole_e_Å": 1.96}]}, "structures": {"about": "Positions in Å of the reacting groups and the atoms that hold them, with the vacuum along +z. The slab is periodic in its plane, so two bonded atoms may be printed a cell apart. The minima and saddles are r²SCAN+rVV10's.", "the path's start": "C2 4.60 9.72 13.16; C3 7.69 9.72 13.12; Si18 3.11 8.88 12.53; Si19 6.09 9.20 12.42; Si22 4.61 11.48 12.57; C47 6.16 8.87 10.62; Si231 5.16 8.73 16.40; Cl232 5.78 10.66 16.53; Cl233 5.77 7.79 18.11; Cl234 3.13 8.63 16.34; H235 5.77 8.03 15.27", "the saddle": "C2 4.61 9.69 13.22; C3 7.69 9.71 13.12; Si18 3.10 8.87 12.54; Si19 6.09 9.19 12.41; Si22 4.60 11.48 12.58; C47 6.16 8.88 10.62; Si231 5.10 8.76 15.63; Cl232 5.75 10.66 16.12; Cl233 5.80 7.78 17.37; Cl234 3.09 8.50 15.90; H235 5.81 7.87 14.70", "the path's end": "C2 4.61 9.70 13.24; C3 7.69 9.74 13.10; Si18 3.06 8.86 12.52; Si19 6.17 8.86 12.51; Si22 4.61 11.51 12.56; C47 6.14 8.88 10.64; Si231 4.62 9.51 15.07; Cl232 4.67 11.28 16.13; Cl233 6.19 8.42 15.84; Cl234 3.00 8.50 15.87; H235 6.16 7.44 12.99"}, "run_times": ["relaxations with the learned potential PET-MAD and D3(BJ) (230 atoms): 66 s on 8 vCPUs (AMD EPYC).", "search for the step's paths with the learned potential PET-MAD and D3(BJ) (235 atoms): 9,900 s on 16 vCPUs (AMD EPYC).", "r²SCAN+rVV10 relaxation in our DFT code, with the learned potential PET-MAD choosing the steps, 4 runs (230 to 235 atoms): 84 to 250 s each on 16 vCPUs (AMD EPYC, Intel Xeon).", "r²SCAN+rVV10 single point in our DFT code, with a search for lower electronic states, 7 runs (230 to 235 atoms): 136 to 244 s each on 16 vCPUs (AMD EPYC).", "r²SCAN+rVV10 relaxation of a molecule in our DFT code, with the learned potential PET-MAD choosing the steps (5 atoms): 15 s on 8 vCPUs (AMD EPYC).", "r²SCAN+rVV10 single point of a molecule in our DFT code, with a search for lower electronic states (5 atoms): 18 s on 8 vCPUs (AMD EPYC).", "r²SCAN+rVV10 search for saddles and their ends in our DFT code, with the learned potential PET-MAD choosing the steps (235 atoms): 914 s on 16 vCPUs (AMD EPYC).", "rev-vdW-DF2 single point of a molecule in our DFT code, with a search for lower electronic states (5 atoms): 12 s on 8 vCPUs (AMD EPYC).", "RPBE single point of a molecule in our DFT code, with a search for lower electronic states (5 atoms): 7 s on 8 vCPUs (AMD EPYC).", "HSE06-D3(BJ) single point of a molecule in our DFT code, with a search for lower electronic states (5 atoms): 16 s on 8 vCPUs (AMD EPYC).", "ωB97M-V single point of a molecule in our DFT code, with a search for lower electronic states (5 atoms): 86 s on 8 vCPUs (AMD EPYC).", "rev-vdW-DF2 single point in our DFT code, with a search for lower electronic states (230 atoms): 135 s on 16 vCPUs (AMD EPYC).", "RPBE single point in our DFT code, with a search for lower electronic states (230 atoms): 126 s on 16 vCPUs (Intel Xeon).", "HSE06-D3(BJ) single point in our DFT code, with a search for lower electronic states (230 atoms): 30 s on one H200.", "ωB97M-V single point in our DFT code, with a search for lower electronic states (230 atoms): 111 s on one H200.", "rev-vdW-DF2 single points on 3 structures in our DFT code, with a search for lower electronic states (235 atoms): 423 s on 16 vCPUs (AMD EPYC).", "RPBE single points on 3 structures in our DFT code, with a search for lower electronic states (235 atoms): 302 s on 16 vCPUs (AMD EPYC).", "HSE06-D3(BJ) single points on 3 structures in our DFT code, with a search for lower electronic states (235 atoms): 75 s on one H200.", "ωB97M-V single points on 3 structures in our DFT code, with a search for lower electronic states (235 atoms): 270 s on one H200.", "r²SCAN+rVV10 force constants by finite differences in our DFT code, 4 runs (230 to 235 atoms): 950 to 1,821 s each on 16 vCPUs (AMD EPYC).", "r²SCAN+rVV10 force constants by finite differences in our DFT code (5 atoms): 65 s on 8 vCPUs (AMD EPYC)."]}